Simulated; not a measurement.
{"reaction": "SiF3(NEt2) → SiF3(NHEt) + C2H4", "what": "Loss of an alkene from NEt2 in (diethylamino)trifluorosilane, in the gas", "ligands": {"NEt2": "diethylamido", "NHEt": "ethylamido"}, "about": "Each species is calculated as one uncharged molecule in vacuum, in its lowest form found, whatever its form in a real solid, liquid or vapour. Molecules are chosen to fill series, and some have never been made.", "series": ["Loss of an alkene from X in SiF3X, in the gas", "Loss of an alkene from NEt2 in Si(NEt2)Z3, in the gas"], "method": {"program": "The DFT code, in Gaussian basis sets, with all electrons and scalar relativity (X2C).", "structures": "Shapes, conformers and spins were searched with the learned potential OrbMol-v2. The lowest few of each spin were then relaxed in PBE0-D3(BJ), which also gave the harmonic vibrations. That used x2c-TZVPPall on C and H, and the energies' basis on other atoms.", "energies": "Single points on those structures, each with a search for lower electronic states, in x2c-TZVPPall (quadruple zeta from K on) with added diffuse functions, and with no counterpoise correction. Open shells are unrestricted, and so is a singlet where that lowers it. Each species has the spin that is lowest in ωB97M-V, which is the main method. ωB97M(2) is a double hybrid.", "CCSD(T)": "On restricted Hartree–Fock orbitals, in x2c-TZVPPall, plus MP2's change on going to x2c-QZVPPall with added diffuse functions. Hf to Hg instead have cc-pwCVTZ-PP and cc-pwCVQZ-PP, with core potentials. The valence is correlated, with any shells just under it, and the rest is frozen. It isn't extrapolated to a complete basis.", "thermal_terms": "An ideal gas at 1 bar, of rigid rotors with PBE0-D3(BJ)'s unscaled harmonic vibrations. The entropy of modes under about 100 cm⁻¹ is damped by Grimme's formula. Only one conformer counts, so entropies and free energies of floppy molecules are rough. All the methods share these terms, and the spin–orbit shift.", "charges_and_bond_orders": "Intrinsic charges and spin populations come from the DFT code's own form of intrinsic atomic orbitals, and bond orders are Wiberg–Mayer indices in similar orbitals.", "spin_orbit_coupling": "Only degenerate radicals' first-order lowering is counted, from their PBE0 orbitals, or for a free atom from the DFT code's built-in PBE atom."}, "check_against_measurements": "This kind of step is unchecked, as the check had no such case. On 16 measured enthalpies of reductive elimination (of H2, CH4, SiH4 or a halogen, mostly from groups 13 and 14), ωB97M-V is off by a mean of 11 kJ/mol (3.7%), and passes the marks that were set beforehand.", "check_of_the_search": "Of 139 random reactions that were searched again, with 2.5 times the effort and other random starts, 0 of 263 species and 2 of 32 saddles came out over 4 kJ/mol lower. The largest fall in a barrier was 41 kJ/mol (13%). The reaction enthalpies moved by a mean of 0.1 kJ/mol (0.04%). That leaves out 1 whose repeat hadn't ended.", "products_less_reactants": {"enthalpy_at_298_K_kJ_per_mol": {"ωB97M-V": 73.6, "PBE0-D3(BJ)": 86.4, "r²SCAN-D4": 77.4, "ωB97M(2)": 75.5, "CCSD(T)": 70.1}, "agreement": "The 5 values agree on its sign. They span 16 kJ/mol, or 22% of ωB97M-V's.", "its_parts_kJ_per_mol": {"ωB97M-V electronic energy": 84.8, "spin–orbit shift": 0.0, "PBE0-D3(BJ) zero-point energy": -14.7, "heating to 298 K": 3.5}, "PBE0-D3(BJ)_entropy_at_298_K_J_per_mol_K": 173, "ωB97M-V_Gibbs_energy_at_1_bar_kJ_per_mol": {"298 K": 22, "500 K": -14, "700 K": -50}, "D3(BJ)_dispersion's_part_of_PBE0's_value_kJ_per_mol": 12.7}, "barrier": {"path": "One step, in the reactant's spin, in which a hydrogen moves from the alkyl group's second carbon to the ligand's donor atom, whose bond to that group breaks. No other mechanism was searched, and one may be faster.", "search": "It's the lowest found in 24 tries with the learned potential OrbMol-v2, refined in PBE0-D3(BJ). It was followed downhill to both sides in PBE0-D3(BJ) too.", "check_against_measurements": "This kind of step is unchecked, as the check had no such case. A check on 9 measured activation energies (of β-hydride elimination from alkyls of B, Al and Ga, and of the decay of SiH4, Si2H6 and GeH4) missed its marks, as only 5 gave a saddle in PBE0. With ωB97M-V added for such saddles, 9 of the same cases give one, and ωB97M-V is off by a mean of 10 kJ/mol (6.3%), and most on Si2H6, whose saddle lies under its products. Its changes between like molecules are 83% off, and too few are clear for a verdict.", "from_the_separate_reactants_to_the_saddle_without_tunnelling": {"enthalpy_at_298_K_kJ_per_mol": {"ωB97M-V": 309.9, "PBE0-D3(BJ)": 301.3, "r²SCAN-D4": 283.5, "ωB97M(2)": 312.5, "CCSD(T)": 311.1}, "agreement": "The 5 values agree on its sign. They span 29 kJ/mol, or 9% of ωB97M-V's.", "its_parts_kJ_per_mol": {"ωB97M-V electronic energy": 332.6, "spin–orbit shift": 0.0, "PBE0-D3(BJ) zero-point energy": -23.0, "heating to 298 K": 0.3}, "PBE0-D3(BJ)_entropy_at_298_K_J_per_mol_K": 6, "ωB97M-V_Gibbs_energy_at_1_bar_kJ_per_mol": {"298 K": 308, "500 K": 306, "700 K": 304}, "D3(BJ)_dispersion's_part_of_PBE0's_value_kJ_per_mol": -1.1}, "saddle_in_PBE0-D3(BJ)": {"imaginary_wavenumber_cm⁻¹": 2088, "breaking": [{"bond": "C–H", "length_Å": 1.415, "order": 0.39}, {"bond": "N–C", "length_Å": 1.982, "order": 0.5}], "forming": [{"bond": "N–H", "length_Å": 1.336, "order": 0.39}], "moving_hydrogen's_intrinsic_charge_e": 0.31, "centre's_intrinsic_charge_e": 1.97, "atoms_Å": "Si 0.000 0.000 0.000; F -0.403 -0.763 -1.322; F -0.395 -0.949 1.201; F 1.574 0.113 0.028; C 0.822 3.614 0.331; C 0.302 2.792 1.352; N -0.626 1.562 0.105; C -2.040 1.879 -0.015; C -2.904 1.302 1.090; H 0.133 2.571 -0.332; H 1.879 3.544 0.106; H 0.353 4.573 0.150; H 0.932 2.071 1.860; H -0.590 3.075 1.901; H -2.414 1.545 -0.988; H -2.126 2.975 -0.020; H -3.938 1.632 0.977; H -2.552 1.622 2.073; H -2.895 0.211 1.076"}}, "rates": {"method": "Transition-state theory for this one path, with no tunnelling or recrossing. It's capped where the step or its reverse would outrun the collisions of hard spheres 5 Å across. It's the forward rate alone, in the high-pressure limit, so a small molecule at a reactor's pressure can be far slower, and a surface far faster. The rates aren't checked against measurements, and an error of 10 kJ/mol changes one 8-fold at 300 °C. The methods share their entropies, whose error can be tenfold too, and isn't in the spread.", "200 °C": {"log10_of_the_rate_per_s": {"ωB97M-V": -20.9, "PBE0-D3(BJ)": -19.9, "r²SCAN-D4": -17.9, "ωB97M(2)": -21.1, "CCSD(T)": -21.0}, "spread_across_methods_in_powers_of_ten": 3.2, "in_ωB97M-V": {"set_by": "the saddle", "ΔH_kJ_per_mol": 311, "log10_of_the_prefactor_of_exp(−ΔH/RT)_per_s": 13.5}}, "300 °C": {"log10_of_the_rate_per_s": {"ωB97M-V": -14.8, "PBE0-D3(BJ)": -14.0, "r²SCAN-D4": -12.4, "ωB97M(2)": -15.0, "CCSD(T)": -14.9}, "spread_across_methods_in_powers_of_ten": 2.6, "in_ωB97M-V": {"set_by": "the saddle", "ΔH_kJ_per_mol": 311, "log10_of_the_prefactor_of_exp(−ΔH/RT)_per_s": 13.6}}, "400 °C": {"log10_of_the_rate_per_s": {"ωB97M-V": -10.5, "PBE0-D3(BJ)": -9.8, "r²SCAN-D4": -8.4, "ωB97M(2)": -10.7, "CCSD(T)": -10.6}, "spread_across_methods_in_powers_of_ten": 2.2, "in_ωB97M-V": {"set_by": "the saddle", "ΔH_kJ_per_mol": 312, "log10_of_the_prefactor_of_exp(−ΔH/RT)_per_s": 13.7}}}, "species": [{"species": "SiF3(NEt2)", "name": "(diethylamino)trifluorosilane", "formula": "C4H10F3NSi", "spin": "singlet", "starts_relaxed": {"by the learned potential": 32, "by DFT, until clearly higher": 3}, "in_PBE0-D3(BJ)": {"bonds_to_the_centre": [{"ligand": "F", "count": 3, "distances_Å": {"Si–F": 1.578}, "bond_order": 0.68, "relaxed_force_constant_N_per_m": 564, "ligand's_intrinsic_charge_e": -0.55}, {"ligand": "NEt2", "count": 1, "distances_Å": {"Si–N": 1.671}, "bond_order": 0.9, "relaxed_force_constant_N_per_m": 528, "ligand's_intrinsic_charge_e": -0.32}], "angles_degrees": {"F–Si–F": [105, 110], "F–Si–N": [110, 116]}, "centre's_charge_e": {"intrinsic": 1.98, "Bader": 3.29}, "dipole_moment_D": 3.11, "highest_filled_level_eV": -7.19, "orbital_gap_eV": 6.89, "zero_point_energy_kJ_per_mol": 392.7, "entropy_at_298_K_J_per_mol_K": 434, "strongest_harmonic_infrared_bands_[cm⁻¹,km/mol]": [[856, 114], [949, 168], [982, 242], [1077, 114], [1216, 107]], "atoms_Å": "Si 0.000 0.000 0.000; F -0.867 -0.446 -1.241; F -0.095 -1.208 1.017; F 1.519 0.081 -0.417; C 0.330 2.270 2.783; C 0.362 2.403 1.270; N -0.523 1.477 0.578; C -1.942 1.812 0.581; C -2.302 2.890 -0.425; H -0.673 2.433 3.180; H 0.992 3.006 3.244; H 0.656 1.276 3.092; H 0.097 3.424 0.977; H 1.380 2.244 0.908; H -2.240 2.120 1.589; H -2.521 0.910 0.364; H -3.367 3.124 -0.369; H -2.075 2.556 -1.439; H -1.750 3.812 -0.240"}}, {"species": "SiF3(NHEt)", "name": "(ethylamino)trifluorosilane", "formula": "C2H6F3NSi", "spin": "singlet", "starts_relaxed": {"by the learned potential": 24, "by DFT, until clearly higher": 3}, "in_PBE0-D3(BJ)": {"bonds_to_the_centre": [{"ligand": "F", "count": 3, "distances_Å": {"Si–F": 1.575}, "bond_order": 0.68, "relaxed_force_constant_N_per_m": 582, "ligand's_intrinsic_charge_e": -0.55}, {"ligand": "NHEt", "count": 1, "distances_Å": {"Si–N": 1.669}, "bond_order": 0.91, "relaxed_force_constant_N_per_m": 524, "ligand's_intrinsic_charge_e": -0.33}], "angles_degrees": {"F–Si–F": [104, 107, 110], "F–Si–N": [109, 112, 115]}, "centre's_charge_e": {"intrinsic": 1.99, "Bader": 3.29}, "dipole_moment_D": 3.07, "highest_filled_level_eV": -7.79, "orbital_gap_eV": 7.4, "zero_point_energy_kJ_per_mol": 243.8, "entropy_at_298_K_J_per_mol_K": 388, "strongest_harmonic_infrared_bands_[cm⁻¹,km/mol]": [[955, 192], [978, 142], [998, 141], [1174, 138], [1445, 99]], "atoms_Å": "Si 0.000 0.000 0.000; F -1.511 0.184 -0.404; F 0.092 -1.297 0.898; F 0.850 -0.352 -1.281; C 2.087 1.537 2.665; C 1.903 1.657 1.165; N 0.539 1.401 0.729; H 3.122 1.745 2.946; H 1.447 2.247 3.194; H 1.831 0.533 3.008; H 2.208 2.652 0.826; H 2.561 0.952 0.651; H -0.142 2.063 1.062"}}, {"species": "C2H4", "name": "ethylene", "formula": "C2H4", "smiles": "C=C", "spin": "singlet"}], "run_times": ["search over shapes, conformers and spins, with the learned potential OrbMol-v2, 3 runs (6 to 19 atoms): 14 to 72 s each on 4 vCPUs (AMD EPYC).", "PBE0-D3(BJ) relaxations and vibrations, in the DFT code (19 atoms): 149 s on 8 vCPUs (AMD EPYC).", "single points in four functionals, with PBE0's charges and bond orders, in the DFT code, 2 runs (19 atoms): 70 to 83 s each on 8 vCPUs (AMD EPYC).", "PBE0-D3(BJ) relaxations and vibrations, in the DFT code, 2 runs (6 to 13 atoms): 10 to 139 s each on 4 vCPUs (AMD EPYC).", "single points in four functionals, with PBE0's charges and bond orders, in the DFT code, 2 runs (6 to 13 atoms): 17 to 87 s each on 4 vCPUs (AMD EPYC).", "CCSD(T) in a triple-zeta basis, and MP2 in a quadruple-zeta one, in the DFT code, 3 runs (13 to 19 atoms): 88 to 589 s each on 16 vCPUs (AMD EPYC).", "CCSD(T) in a triple-zeta basis, and MP2 in a quadruple-zeta one, in the DFT code (6 atoms): 5 s on 4 vCPUs (AMD EPYC).", "search for the saddle point, with the learned potential OrbMol-v2 (19 atoms): 251 s on 4 vCPUs (AMD EPYC).", "PBE0-D3(BJ) saddle search and vibrations, in the DFT code (19 atoms): 304 s on 8 vCPUs (AMD EPYC)."]}